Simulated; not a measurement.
{"material": "TaNi₃ on 3C-SiC(001)", "family": "contacts to silicon carbide", "design": {"semiconductor": "3C-SiC", "face": "(001)", "contact": "TaNi3"}, "name": "TaNi₃ on 3C-SiC(001)", "semiconductor": "3C-SiC", "semiconductor_face": "(001)", "contact": "TaNi3", "contact_structure": "relaxed from COD 1522612", "contact_space_group": "I4/mmm", "spin": "none, so any magnetic order is left out", "terminating_element": null, "segregated_element": null, "method": "Periodic cells of alternating semiconductor and contact, each with two interfaces and its own orientation of the contact, which takes the strain. The learned potential PET-MAD chose each cell's endings and arrangement. Our DFT code then relaxed all but the semiconductor's middle in r²SCAN (PAW, 480 eV). A barrier joins r²SCAN's Fermi level to the bulk's HSE06 band edges through the electrostatic potential in that middle, with spin–orbit coupling in the valence edge. It and the interface energy are means of the cell's two interfaces. The interface energy is against the bulk semiconductor and the strained contact, whose strain energy is the learned potential's, at the chemical potentials given, and against the pure element for any added atoms. A relaxation has settled once its forces are under 0.12 eV/Å and the next step promises under 0.03 eV, or once they are under 0.35 eV/Å and two steps have gained under 0.03 eV.", "check_against_measurements": {"summary": "This method failed its comparison with measurements on such contacts. Against 8 published barriers of cleanly laid or reacted contacts on bare 6H-SiC, it was 0.39 eV off (root mean square), and 0.18 eV too high on average. Seven more, on oxygen-covered 3C-SiC, were 0.71 eV too low. Over all 15, the difference between two contacts was 0.51 eV off, which is worse than the 0.41 eV of predicting none, and had the right sign in only 12 of 23 pairs that differ by 0.2 eV or more. Most compounds, and interface energies, are unchecked. The calculated gaps are 0.11 to 0.14 eV under the measured ones in Hara's thesis (Kyoto University). So these values are this method's, and aren't known to be a real contact's.", "properties": {}}, "notes": ["every interface is clean and at 0 K; the search lets the outer 3 to 4 Å of each crystal mix, which for a reactive metal can take up most or all of the contact, as that may be only 11 Å thick", "the search is short and can miss the lowest arrangement, and the barriers have no image lowering or band bending", "the k-mesh is shifted to leave out the zone's centre, so states at a band's very edge aren't sampled; a negative barrier means that the Fermi level lies in the band, and its size is rough", "VASP supplied the band edges' small steps from the k-mesh to the true extrema, and the spin–orbit shift"], "electron_barrier_eV": 0.53, "hole_barrier_eV": 1.69, "hse06_band_gap_eV": 2.22, "interface_energy_J_per_m2": 1.88, "values_are": "means over the cells", "cells_without_a_result": 0, "barrier_standard_error_eV": 0.16, "barrier_standard_error_is": "from the 0.27 eV by which such a contact's cells usually scatter", "chemical_potentials_against_the_elements_eV": {"Si": -0.36, "C": -0.36, "Ta": -0.68, "Ni": -0.23}, "cells": [{"contact_face": "(101)", "contact_strains_percent": [4.1, -1.8], "area_angstrom2": 75.8, "formula": "C72Ni65Si80Ta20", "electron_barrier_eV": 0.54, "hole_barrier_eV": 1.68, "interface_energy_J_per_m2": 1.93, "rough_electron_barriers_at_the_semiconductors_upper_and_lower_faces_from_the_field_in_its_middle_eV": [0.47, 0.61], "k_mesh": [4, 2, 1], "largest_force_eV_per_angstrom": 0.094, "relaxation_settled": true, "thickest_mixed_layer_angstrom": 0.0, "contact_atoms": 85, "contact_atoms_over_3.6_angstrom_from_the_semiconductors": 54, "structure_from_the_learned_potential": {"lattice_angstrom": [[3.079, 6.157, 0.0], [-9.236, 6.157, 0.0], [-4.56, 2.896, 34.867]], "species": ["Ni", "Ni", "Ni", "Ni", "Ni", "Ni", "Ni", "Ni", "Ni", "Ni", "Ta", "Ta", "Ta", "Ta", "Ta", "Ni", "Ni", "Ni", "Ni", "Ni", "Ni", "Ni", "Ni", "Ni", "Ni", "Si", "Si", "Si", "Si", "Si", "Si", "Si", "Si", "C", "C", "C", "C", "C", "C", "C", "C", "Si", "Si", "Si", "Si", "Si", "Si", "Si", "Si", "C", "C", "C", "C", "C", "C", "C", "C", "Si", "Si", "Si", "Si", "Si", "Si", "Si", "Si", "C", "C", "C", "C", "C", "C", "C", "C", "Si", "Si", "Si", "Si", "Si", "Si", "Si", "Si", "C", "C", "C", "C", "C", "C", "C", "C", "Si", "Si", "Si", "Si", "Si", "Si", "Si", "Si", "C", "C", "C", "C", "C", "C", "C", "C", "Si", "Si", "Si", "Si", "Si", "Si", "Si", "Si", "C", "C", "C", "C", "C", "C", "C", "C", "Si", "Si", "Si", "Si", "Si", "Si", "Si", "Si", "C", "C", "C", "C", "C", "C", "C", "C", "Si", "Si", "Si", "Si", "Si", "Si", "Si", "Si", "C", "C", "C", "C", "C", "C", "C", "C", "Si", "Si", "Si", "Si", "Si", "Si", "Si", "Si", "C", "C", "C", "C", "C", "C", "C", "C", "Si", "Si", "Si", "Si", "Si", "Si", "Si", "Si", "Ni", "Ni", "Ni", "Ni", "Ni", "Ni", "Ni", "Ni", "Ni", "Ni", "Ta", "Ta", "Ta", "Ta", "Ta", "Ni", "Ni", "Ni", "Ni", "Ni", "Ni", "Ni", "Ni", "Ni", "Ni", "Ni", "Ni", "Ni", "Ni", "Ni", "Ta", "Ta", "Ta", "Ta", "Ta", "Ni", "Ni", "Ni", "Ni", "Ni", "Ni", "Ni", "Ni", "Ni", "Ni", "Ni", "Ni", "Ni", "Ni", "Ni", "Ta", "Ta", "Ta", "Ta", "Ta", "Ni", "Ni", "Ni", "Ni", "Ni"], "cartesian_positions_angstrom": [[-1.68, 2.404, -14.85], [-2.3, 6.149, -14.83], [-2.927, 9.791, -14.8], [2.055, 4.803, -14.743], [-6.584, 7.286, -14.724], [0.263, 0.72, -14.145], [-0.361, 4.495, -14.153], [-0.967, 8.221, -14.091], [-4.687, 5.812, -13.953], [-5.285, 9.37, -13.923], [-7.771, 8.957, -13.208], [-2.677, 4.254, -13.192], [1.007, 6.566, -13.178], [-3.323, 7.858, -13.117], [-7.072, 5.271, -13.092], [-5.011, 3.818, -12.566], [-0.923, 2.569, -12.543], [-1.413, 6.321, -12.473], [-5.925, 7.483, -12.277], [-6.438, 10.915, -12.285], [0.25, 4.601, -11.876], [-8.695, 6.986, -11.807], [-3.196, 2.152, -11.798], [-3.6, 5.883, -11.397], [-3.812, 9.485, -11.201], [-1.532, 4.671, -10.473], [-1.713, 7.576, -10.437], [-1.44, 1.596, -10.437], [-4.902, 4.384, -10.41], [-5.029, 11.053, -10.413], [-4.849, 7.64, -10.33], [-7.397, 7.767, -10.298], [1.677, 4.69, -10.269], [-4.626, 6.04, -9.33], [-1.532, 3.122, -9.305], [-4.626, 9.253, -9.3], [-1.572, 9.126, -9.253], [-1.552, 6.131, -9.24], [1.553, 6.248, -9.238], [-7.663, 9.286, -9.228], [-7.698, 6.237, -9.195], [-3.076, 3.056, -8.207], [0.001, 3.116, -8.188], [-3.091, 6.103, -8.184], [-0.003, 6.187, -8.178], [-6.156, 6.126, -8.168], [-3.105, 9.205, -8.166], [-6.138, 9.27, -8.164], [-0.006, 0.071, -8.13], [-6.136, 7.696, -7.097], [-3.103, 7.66, -7.092], [-3.088, 4.587, -7.092], [0.005, 4.642, -7.089], [-6.155, 4.595, -7.08], [-0.0, 7.707, -7.08], [-6.147, 10.807, -7.077], [-0.005, 1.594, -7.06], [-1.539, 4.618, -5.999], [-1.546, 7.689, -5.999], [-7.689, 7.712, -5.993], [1.54, 4.632, -5.991], [-4.616, 4.601, -5.989], [-4.62, 7.685, -5.985], [-4.616, 10.78, -5.983], [-1.545, 1.557, -5.981], [1.54, 6.167, -4.899], [-1.541, 3.089, -4.895], [-4.618, 9.233, -4.901], [-7.693, 6.166, -4.903], [-7.692, 9.246, -4.901], [-1.542, 6.155, -4.906], [-4.622, 3.068, -4.901], [-4.619, 6.147, -4.9], [-6.157, 9.236, -3.81], [0.0, 0.0, -3.81], [-3.079, 6.157, -3.81], [-3.079, 9.236, -3.81], [-6.157, 6.157, -3.81], [0.0, 3.079, -3.81], [0.0, 6.157, -3.81], [-3.079, 3.079, -3.81], [-6.157, 10.775, -2.721], [0.0, 1.539, -2.721], [-3.079, 7.696, -2.721], [-6.157, 4.618, -2.721], [-6.157, 7.696, -2.721], [0.0, 4.618, -2.721], [0.0, 7.696, -2.721], [-3.079, 4.618, -2.721], [-4.618, 7.696, -1.633], [-4.618, 10.775, -1.633], [-1.539, 4.618, -1.633], [-1.539, 7.696, -1.633], [-4.618, 4.618, -1.633], [-7.696, 7.696, -1.633], [1.539, 4.618, -1.633], [-1.539, 1.539, -1.633], [-4.618, 9.236, -0.544], [-7.696, 6.157, -0.544], [-1.539, 6.157, -0.544], [-4.618, 3.079, -0.544], [-4.618, 6.157, -0.544], [1.539, 3.079, -0.544], [1.539, 6.157, -0.544], [-1.539, 3.079, -0.544], [-3.079, 6.157, 0.544], [-3.079, 9.236, 0.544], [0.0, 3.079, 0.544], [0.0, 6.157, 0.544], [-3.079, 3.079, 0.544], [-6.157, 6.157, 0.544], [-6.157, 9.236, 0.544], [0.0, 0.0, 0.544], [-3.079, 7.696, 1.633], [-6.157, 4.618, 1.633], [0.0, 4.618, 1.633], [0.0, 7.696, 1.633], [-3.079, 4.618, 1.633], [-6.157, 7.696, 1.633], [-6.157, 10.775, 1.633], [0.0, 1.539, 1.633], [-1.539, 4.618, 2.721], [-1.539, 7.696, 2.721], [-7.696, 7.696, 2.721], [1.539, 4.618, 2.721], [-1.539, 1.539, 2.721], [-4.618, 4.618, 2.721], [-4.618, 7.696, 2.721], [-4.618, 10.775, 2.721], [-1.539, 6.157, 3.81], [-4.618, 3.079, 3.81], [1.539, 3.079, 3.81], [1.539, 6.157, 3.81], [-1.539, 3.079, 3.81], [-4.618, 6.157, 3.81], [-4.618, 9.236, 3.81], [-7.696, 6.157, 3.81], [-0.004, 3.091, 4.907], [-0.006, 6.168, 4.918], [-6.158, 6.139, 4.879], [-6.162, 9.235, 4.875], [-9.239, 6.168, 4.888], [-3.076, 3.08, 4.916], [-3.066, 6.146, 4.916], [-3.07, 9.216, 4.899], [-6.179, 7.685, 5.932], [-6.161, 10.78, 5.952], [-6.147, 4.597, 5.97], [-0.004, 1.548, 5.994], [-3.055, 7.682, 6.015], [-0.012, 4.629, 6.022], [-3.054, 4.607, 6.029], [-0.011, 7.712, 6.033], [-4.66, 7.672, 7.002], [-4.624, 10.755, 7.022], [1.561, 4.627, 7.051], [-7.68, 7.679, 7.051], [-4.62, 4.59, 7.078], [-1.533, 1.569, 7.094], [-1.528, 4.652, 7.174], [-1.531, 7.692, 7.183], [-4.693, 9.214, 8.048], [-4.678, 6.138, 8.077], [-7.649, 9.224, 8.116], [-7.672, 6.117, 8.115], [1.58, 6.171, 8.135], [-4.638, 3.111, 8.268], [-1.506, 3.086, 8.271], [-1.517, 6.168, 8.325], [-3.313, 8.843, 9.207], [-9.181, 6.219, 9.211], [-6.156, 5.959, 9.242], [-3.271, 6.496, 9.242], [0.174, 3.299, 9.255], [-6.131, 9.214, 9.26], [-3.08, 3.122, 9.389], [0.232, 6.202, 9.459], [-1.157, 2.0, 10.33], [-5.094, 3.866, 10.379], [-1.645, 5.819, 10.504], [-5.706, 7.472, 10.705], [-6.391, 10.877, 10.753], [0.292, 4.43, 11.15], [-0.339, 7.954, 11.184], [-8.352, 6.886, 11.293], [-4.507, 9.446, 11.321], [-3.96, 5.724, 11.378], [-2.75, 7.789, 11.944], [-6.389, 5.353, 12.038], [-2.164, 3.948, 12.018], [-7.014, 8.944, 12.119], [1.59, 6.47, 12.097], [-0.204, 2.458, 12.826], [-4.506, 3.665, 12.858], [-0.844, 6.101, 12.837], [-5.68, 11.075, 12.985], [-5.06, 7.388, 12.992], [1.095, 4.526, 13.626], [-2.6, 2.043, 13.64], [-7.503, 7.012, 13.68], [-3.782, 9.477, 13.692], [-3.17, 5.761, 13.691], [-1.272, 4.149, 14.432], [-1.885, 7.851, 14.412], [-6.169, 9.1, 14.499], [-5.557, 5.396, 14.467], [-0.644, 0.484, 14.477], [-3.644, 3.788, 15.263], [-4.227, 7.49, 15.32], [0.652, 2.586, 15.251], [-4.854, 11.198, 15.312], [0.033, 6.252, 15.245], [-1.728, 2.199, 16.062], [-2.326, 5.873, 16.088], [-6.642, 7.148, 16.05], [-2.941, 9.584, 16.066], [1.97, 4.68, 16.042], [-0.405, 4.299, 16.863], [-1.023, 7.967, 16.862], [-5.319, 9.235, 16.88], [-4.718, 5.512, 16.865], [0.216, 0.634, 16.868], [-2.776, 3.905, 17.69], [-3.387, 7.592, 17.705], [-7.71, 8.883, 17.655], [-7.091, 5.166, 17.675], [0.916, 6.399, 17.659], [-5.18, 3.531, 18.437], [-5.808, 7.265, 18.418], [-0.849, 2.35, 18.485], [-6.403, 10.981, 18.434], [-1.45, 6.001, 18.504], [-0.136, 8.08, 19.306], [-3.844, 5.633, 19.244], [-8.174, 6.938, 19.284], [-4.459, 9.364, 19.272], [0.458, 4.445, 19.302]]}, "structure_relaxed_in_r2scan": {"lattice_angstrom": [[3.079, 6.157, 0.0], [-9.236, 6.157, 0.0], [-4.539, 2.91, 34.846]], "species": ["Ni", "Ni", "Ni", "Ni", "Ni", "Ni", "Ni", "Ni", "Ni", "Ni", "Ta", "Ta", "Ta", "Ta", "Ta", "Ni", "Ni", "Ni", "Ni", "Ni", "Ni", "Ni", "Ni", "Ni", "Ni", "Si", "Si", "Si", "Si", "Si", "Si", "Si", "Si", "C", "C", "C", "C", "C", "C", "C", "C", "Si", "Si", "Si", "Si", "Si", "Si", "Si", "Si", "C", "C", "C", "C", "C", "C", "C", "C", "Si", "Si", "Si", "Si", "Si", "Si", "Si", "Si", "C", "C", "C", "C", "C", "C", "C", "C", "Si", "Si", "Si", "Si", "Si", "Si", "Si", "Si", "C", "C", "C", "C", "C", "C", "C", "C", "Si", "Si", "Si", "Si", "Si", "Si", "Si", "Si", "C", "C", "C", "C", "C", "C", "C", "C", "Si", "Si", "Si", "Si", "Si", "Si", "Si", "Si", "C", "C", "C", "C", "C", "C", "C", "C", "Si", "Si", "Si", "Si", "Si", "Si", "Si", "Si", "C", "C", "C", "C", "C", "C", "C", "C", "Si", "Si", "Si", "Si", "Si", "Si", "Si", "Si", "C", "C", "C", "C", "C", "C", "C", "C", "Si", "Si", "Si", "Si", "Si", "Si", "Si", "Si", "C", "C", "C", "C", "C", "C", "C", "C", "Si", "Si", "Si", "Si", "Si", "Si", "Si", "Si", "Ni", "Ni", "Ni", "Ni", "Ni", "Ni", "Ni", "Ni", "Ni", "Ni", "Ta", "Ta", "Ta", "Ta", "Ta", "Ni", "Ni", "Ni", "Ni", "Ni", "Ni", "Ni", "Ni", "Ni", "Ni", "Ni", "Ni", "Ni", "Ni", "Ni", "Ta", "Ta", "Ta", "Ta", "Ta", "Ni", "Ni", "Ni", "Ni", "Ni", "Ni", "Ni", "Ni", "Ni", "Ni", "Ni", "Ni", "Ni", "Ni", "Ni", "Ta", "Ta", "Ta", "Ta", "Ta", "Ni", "Ni", "Ni", "Ni", "Ni"], "cartesian_positions_angstrom": [[-1.665, 2.395, -14.844], [-2.274, 6.149, -14.814], [-2.918, 9.791, -14.798], [2.062, 4.802, -14.749], [-6.583, 7.291, -14.719], [0.273, 0.726, -14.129], [-0.352, 4.507, -14.14], [-0.962, 8.21, -14.084], [-4.685, 5.803, -13.948], [-5.27, 9.367, -13.898], [-7.751, 8.973, -13.208], [-2.676, 4.244, -13.205], [1.001, 6.569, -13.184], [-3.312, 7.842, -13.09], [-7.051, 5.29, -13.091], [-5.0, 3.805, -12.555], [-0.92, 2.579, -12.567], [-1.396, 6.305, -12.464], [-5.959, 7.492, -12.239], [-6.454, 10.947, -12.288], [0.241, 4.585, -11.854], [-8.741, 7.023, -11.803], [-3.192, 2.124, -11.794], [-3.61, 5.8, -11.414], [-3.888, 9.534, -11.259], [-1.57, 4.674, -10.467], [-1.688, 7.574, -10.42], [-1.464, 1.575, -10.435], [-4.952, 4.369, -10.404], [-5.035, 11.1, -10.42], [-4.775, 7.633, -10.366], [-7.46, 7.765, -10.291], [1.676, 4.69, -10.261], [-4.636, 6.043, -9.325], [-1.532, 3.112, -9.314], [-4.624, 9.233, -9.303], [-1.576, 9.122, -9.242], [-1.555, 6.128, -9.231], [1.556, 6.244, -9.228], [-7.658, 9.282, -9.222], [-7.7, 6.246, -9.169], [-3.074, 3.051, -8.204], [-0.003, 3.114, -8.19], [-3.092, 6.102, -8.179], [-0.004, 6.184, -8.173], [-6.155, 6.125, -8.161], [-3.105, 9.194, -8.165], [-6.132, 9.266, -8.161], [-0.009, 0.072, -8.118], [-6.135, 7.696, -7.089], [-3.104, 7.658, -7.085], [-3.087, 4.584, -7.088], [0.008, 4.637, -7.086], [-6.153, 4.592, -7.079], [0.002, 7.703, -7.074], [-6.146, 10.803, -7.07], [-0.006, 1.595, -7.054], [-1.539, 4.616, -6.0], [-1.546, 7.689, -6.0], [-7.688, 7.713, -5.992], [1.541, 4.629, -5.99], [-4.615, 4.599, -5.99], [-4.618, 7.684, -5.982], [-4.613, 10.78, -5.983], [-1.546, 1.557, -5.98], [1.54, 6.165, -4.898], [-1.541, 3.088, -4.893], [-4.617, 9.234, -4.898], [-7.693, 6.166, -4.901], [-7.69, 9.245, -4.898], [-1.542, 6.154, -4.905], [-4.622, 3.068, -4.899], [-4.619, 6.145, -4.897], [-6.157, 9.236, -3.81], [0.0, 0.0, -3.81], [-3.079, 6.157, -3.81], [-3.079, 9.236, -3.81], [-6.157, 6.157, -3.81], [0.0, 3.079, -3.81], [0.0, 6.157, -3.81], [-3.079, 3.079, -3.81], [-6.157, 10.775, -2.721], [0.0, 1.539, -2.721], [-3.079, 7.696, -2.721], [-6.157, 4.618, -2.721], [-6.157, 7.696, -2.721], [0.0, 4.618, -2.721], [0.0, 7.696, -2.721], [-3.079, 4.618, -2.721], [-4.618, 7.696, -1.633], [-4.618, 10.775, -1.633], [-1.539, 4.618, -1.633], [-1.539, 7.696, -1.633], [-4.618, 4.618, -1.633], [-7.696, 7.696, -1.633], [1.539, 4.618, -1.633], [-1.539, 1.539, -1.633], [-4.618, 9.236, -0.544], [-7.696, 6.157, -0.544], [-1.539, 6.157, -0.544], [-4.618, 3.079, -0.544], [-4.618, 6.157, -0.544], [1.539, 3.079, -0.544], [1.539, 6.157, -0.544], [-1.539, 3.079, -0.544], [-3.079, 6.157, 0.544], [-3.079, 9.236, 0.544], [0.0, 3.079, 0.544], [0.0, 6.157, 0.544], [-3.079, 3.079, 0.544], [-6.157, 6.157, 0.544], [-6.157, 9.236, 0.544], [0.0, 0.0, 0.544], [-3.079, 7.696, 1.633], [-6.157, 4.618, 1.633], [0.0, 4.618, 1.633], [0.0, 7.696, 1.633], [-3.079, 4.618, 1.633], [-6.157, 7.696, 1.633], [-6.157, 10.775, 1.633], [0.0, 1.539, 1.633], [-1.539, 4.618, 2.721], [-1.539, 7.696, 2.721], [-7.696, 7.696, 2.721], [1.539, 4.618, 2.721], [-1.539, 1.539, 2.721], [-4.618, 4.618, 2.721], [-4.618, 7.696, 2.721], [-4.618, 10.775, 2.721], [-1.539, 6.157, 3.81], [-4.618, 3.079, 3.81], [1.539, 3.079, 3.81], [1.539, 6.157, 3.81], [-1.539, 3.079, 3.81], [-4.618, 6.157, 3.81], [-4.618, 9.236, 3.81], [-7.696, 6.157, 3.81], [-0.004, 3.087, 4.905], [-0.008, 6.167, 4.916], [-6.16, 6.141, 4.882], [-6.164, 9.234, 4.877], [-9.24, 6.164, 4.888], [-3.079, 3.083, 4.914], [-3.069, 6.155, 4.917], [-3.072, 9.221, 4.902], [-6.183, 7.686, 5.932], [-6.162, 10.778, 5.951], [-6.151, 4.601, 5.976], [-0.007, 1.543, 5.987], [-3.062, 7.69, 6.019], [-0.015, 4.625, 6.011], [-3.061, 4.615, 6.023], [-0.019, 7.713, 6.022], [-4.672, 7.682, 7.01], [-4.631, 10.76, 7.031], [1.554, 4.63, 7.047], [-7.687, 7.678, 7.053], [-4.621, 4.602, 7.084], [-1.543, 1.563, 7.077], [-1.532, 4.651, 7.158], [-1.533, 7.697, 7.184], [-4.701, 9.219, 8.061], [-4.682, 6.151, 8.093], [-7.654, 9.227, 8.109], [-7.685, 6.121, 8.123], [1.56, 6.181, 8.127], [-4.624, 3.116, 8.267], [-1.515, 3.084, 8.245], [-1.512, 6.164, 8.305], [-3.312, 8.848, 9.216], [-9.21, 6.211, 9.209], [-6.174, 5.954, 9.251], [-3.253, 6.496, 9.239], [0.16, 3.285, 9.235], [-6.154, 9.249, 9.268], [-3.066, 3.114, 9.382], [0.23, 6.194, 9.456], [-1.124, 2.029, 10.396], [-5.064, 3.839, 10.381], [-1.644, 5.774, 10.481], [-5.673, 7.478, 10.682], [-6.346, 10.894, 10.769], [0.299, 4.403, 11.133], [-0.324, 7.949, 11.167], [-8.339, 6.899, 11.274], [-4.481, 9.422, 11.342], [-3.957, 5.714, 11.381], [-2.733, 7.756, 11.964], [-6.394, 5.353, 12.025], [-2.162, 3.961, 12.046], [-6.993, 8.94, 12.087], [1.616, 6.444, 12.097], [-0.188, 2.456, 12.834], [-4.506, 3.665, 12.845], [-0.827, 6.099, 12.824], [-5.664, 11.073, 12.983], [-5.046, 7.393, 12.969], [1.115, 4.518, 13.624], [-2.571, 2.037, 13.644], [-7.497, 7.017, 13.672], [-3.776, 9.474, 13.699], [-3.161, 5.761, 13.694], [-1.267, 4.149, 14.436], [-1.88, 7.843, 14.408], [-6.163, 9.098, 14.488], [-5.55, 5.395, 14.451], [-0.639, 0.485, 14.479], [-3.635, 3.785, 15.254], [-4.22, 7.496, 15.312], [0.668, 2.589, 15.248], [-4.838, 11.202, 15.309], [0.039, 6.251, 15.237], [-1.719, 2.205, 16.062], [-2.318, 5.875, 16.084], [-6.633, 7.154, 16.048], [-2.93, 9.586, 16.062], [1.983, 4.689, 16.038], [-0.385, 4.308, 16.864], [-1.006, 7.968, 16.853], [-5.306, 9.24, 16.87], [-4.704, 5.514, 16.851], [0.235, 0.643, 16.864], [-2.756, 3.91, 17.678], [-3.368, 7.594, 17.692], [-7.689, 8.895, 17.649], [-7.072, 5.174, 17.668], [0.935, 6.409, 17.643], [-5.161, 3.533, 18.424], [-5.785, 7.27, 18.408], [-0.83, 2.358, 18.475], [-6.383, 10.994, 18.428], [-1.426, 6.007, 18.496], [-0.112, 8.094, 19.289], [-3.818, 5.642, 19.228], [-8.153, 6.958, 19.272], [-4.437, 9.374, 19.244], [0.489, 4.458, 19.305]]}}, {"contact_face": "(101)", "contact_strains_percent": [5.6, -3.2], "area_angstrom2": 75.8, "formula": "C72Ni65Si80Ta20", "electron_barrier_eV": 0.57, "hole_barrier_eV": 1.65, "interface_energy_J_per_m2": 1.99, "k_mesh": [4, 4, 1], "largest_force_eV_per_angstrom": 0.109, "relaxation_settled": true, "thickest_mixed_layer_angstrom": 0.0, "contact_atoms": 85, "contact_atoms_over_3.6_angstrom_from_the_semiconductors": 55, "structure_from_the_learned_potential": {"lattice_angstrom": [[-6.157, 6.157, 0.0], [-3.079, -9.236, 0.0], [1.918, -4.935, 35.094]], "species": ["Ni", "Ni", "Ni", "Ni", "Ni", "Ni", "Ni", "Ni", "Ni", "Ni", "Ta", "Ta", "Ta", "Ta", "Ta", "Ni", "Ni", "Ni", "Ni", "Ni", "Ni", "Ni", "Ni", "Ni", "Ni", "Si", "Si", "Si", "Si", "Si", "Si", "Si", "Si", "C", "C", "C", "C", "C", "C", "C", "C", "Si", "Si", "Si", "Si", "Si", "Si", "Si", "Si", "C", "C", "C", "C", "C", "C", "C", "C", "Si", "Si", "Si", "Si", "Si", "Si", "Si", "Si", "C", "C", "C", "C", "C", "C", "C", "C", "Si", "Si", "Si", "Si", "Si", "Si", "Si", "Si", "C", "C", "C", "C", "C", "C", "C", "C", "Si", "Si", "Si", "Si", "Si", "Si", "Si", "Si", "C", "C", "C", "C", "C", "C", "C", "C", "Si", "Si", "Si", "Si", "Si", "Si", "Si", "Si", "C", "C", "C", "C", "C", "C", "C", "C", "Si", "Si", "Si", "Si", "Si", "Si", "Si", "Si", "C", "C", "C", "C", "C", "C", "C", "C", "Si", "Si", "Si", "Si", "Si", "Si", "Si", "Si", "C", "C", "C", "C", "C", "C", "C", "C", "Si", "Si", "Si", "Si", "Si", "Si", "Si", "Si", "C", "C", "C", "C", "C", "C", "C", "C", "Si", "Si", "Si", "Si", "Si", "Si", "Si", "Si", "Ni", "Ni", "Ni", "Ni", "Ni", "Ni", "Ni", "Ni", "Ni", "Ni", "Ta", "Ta", "Ta", "Ta", "Ta", "Ni", "Ni", "Ni", "Ni", "Ni", "Ni", "Ni", "Ni", "Ni", "Ni", "Ni", "Ni", "Ni", "Ni", "Ni", "Ta", "Ta", "Ta", "Ta", "Ta", "Ni", "Ni", "Ni", "Ni", "Ni", "Ni", "Ni", "Ni", "Ni", "Ni", "Ni", "Ni", "Ni", "Ni", "Ni", "Ta", "Ta", "Ta", "Ta", "Ta", "Ni", "Ni", "Ni", "Ni", "Ni"], "cartesian_positions_angstrom": [[-6.707, -2.621, -14.898], [-4.205, -0.124, -14.873], [-6.096, 4.161, -14.84], [-2.442, -4.442, -14.833], [-4.841, -6.87, -14.817], [-2.988, -8.792, -14.105], [-6.674, -0.11, -14.078], [-2.387, -2.016, -14.094], [-4.886, -4.429, -14.039], [-4.243, 2.377, -14.032], [-4.912, -1.944, -13.293], [-2.354, 0.54, -13.224], [-6.816, 2.317, -13.208], [-7.348, -4.461, -13.198], [-2.945, -6.296, -13.19], [-7.31, -1.953, -12.546], [-4.755, 0.571, -12.529], [-5.438, -6.218, -12.371], [-0.542, -1.356, -12.368], [-3.184, -3.956, -12.292], [-2.999, -1.402, -11.9], [-3.453, -8.148, -11.804], [-6.876, 0.266, -11.554], [-5.731, -3.614, -11.554], [-5.241, 2.898, -11.516], [-7.588, -4.51, -10.438], [-7.895, -1.575, -10.392], [-4.551, -1.55, -10.392], [-4.158, 1.372, -10.385], [-1.856, -4.451, -10.4], [-4.317, -4.687, -10.316], [-1.532, -1.474, -10.308], [-1.777, 1.546, -10.23], [-4.594, 3.082, -9.372], [-7.695, 0.029, -9.365], [-4.65, -3.084, -9.278], [-1.532, -3.024, -9.244], [-4.61, -0.051, -9.237], [-7.736, -3.06, -9.236], [-4.595, -6.152, -9.199], [-1.54, -0.006, -9.157], [-6.124, 3.074, -8.22], [-6.164, 0.015, -8.219], [-6.163, -6.134, -8.193], [-6.173, -3.07, -8.175], [-3.055, -6.158, -8.17], [-3.084, -3.058, -8.165], [-0.005, 0.002, -8.122], [-3.089, -0.026, -8.117], [-6.154, 1.544, -7.113], [-6.168, -1.523, -7.1], [-3.066, -4.611, -7.094], [-6.17, -4.609, -7.087], [-3.093, 1.556, -7.087], [-6.145, 4.598, -7.081], [-3.062, -7.684, -7.065], [-3.09, -1.552, -7.045], [-7.687, 1.545, -5.998], [-4.617, -4.616, -6.0], [-4.624, 1.544, -5.994], [-4.621, -7.685, -5.993], [-4.633, -1.537, -5.984], [-4.618, 4.616, -5.984], [-1.533, -1.551, -5.983], [-7.689, -1.533, -5.982], [-4.623, -3.08, -4.903], [-4.622, 0.004, -4.902], [-4.619, 3.078, -4.898], [-7.693, 0.007, -4.901], [-1.536, -3.083, -4.897], [-1.538, 0.002, -4.907], [-4.619, -6.151, -4.903], [-7.695, -3.077, -4.898], [-3.079, -6.157, -3.81], [-3.079, -3.079, -3.81], [-3.079, 0.0, -3.81], [-6.157, -3.079, -3.81], [-6.157, 0.0, -3.81], [-6.157, 3.079, -3.81], [0.0, 0.0, -3.81], [-6.157, -6.157, -3.81], [-3.079, -4.618, -2.721], [-3.079, -1.539, -2.721], [-3.079, 1.539, -2.721], [-6.157, -1.539, -2.721], [-6.157, 1.539, -2.721], [-6.157, 4.618, -2.721], [-3.079, -7.696, -2.721], [-6.157, -4.618, -2.721], [-7.696, -1.539, -1.633], [-1.539, -4.618, -1.633], [-1.539, -1.539, -1.633], [-4.618, -4.618, -1.633], [-4.618, -1.539, -1.633], [-4.618, 1.539, -1.633], [-7.696, -4.618, -1.633], [-1.539, 1.539, -1.633], [-7.696, 0.0, -0.544], [-1.539, -3.079, -0.544], [-1.539, 0.0, -0.544], [-4.618, -3.079, -0.544], [-4.618, 0.0, -0.544], [-4.618, 3.079, -0.544], [-7.696, -3.079, -0.544], [-4.618, -6.157, -0.544], [-6.157, -3.079, 0.544], [-6.157, 0.0, 0.544], [-6.157, 3.079, 0.544], [-3.079, -6.157, 0.544], [-3.079, -3.079, 0.544], [-3.079, 0.0, 0.544], [-6.157, -6.157, 0.544], [0.0, 0.0, 0.544], [-6.157, -1.539, 1.633], [-6.157, 1.539, 1.633], [-6.157, 4.618, 1.633], [-3.079, -4.618, 1.633], [-3.079, -1.539, 1.633], [-3.079, 1.539, 1.633], [-6.157, -4.618, 1.633], [-3.079, -7.696, 1.633], [-4.618, -4.618, 2.721], [-4.618, -1.539, 2.721], [-4.618, 1.539, 2.721], [-7.696, -1.539, 2.721], [-1.539, -4.618, 2.721], [-1.539, -1.539, 2.721], [-1.539, 1.539, 2.721], [-7.696, -4.618, 2.721], [-4.618, -3.079, 3.81], [-4.618, 0.0, 3.81], [-4.618, 3.079, 3.81], [-7.696, 0.0, 3.81], [-1.539, -3.079, 3.81], [-1.539, 0.0, 3.81], [-4.618, -6.157, 3.81], [-7.696, -3.079, 3.81], [-3.074, -6.151, 4.908], [-3.076, -3.084, 4.903], [-3.07, -0.006, 4.9], [-6.158, -3.094, 4.894], [-6.169, 0.004, 4.895], [-6.16, 3.077, 4.894], [0.0, -0.003, 4.907], [-3.075, 3.084, 4.892], [-6.179, -1.554, 5.959], [-3.068, 1.553, 5.969], [-6.181, 1.55, 5.991], [-6.15, 4.604, 5.996], [-3.066, -1.553, 5.996], [-3.075, -7.69, 6.002], [-6.145, -4.629, 6.011], [-3.076, -4.614, 6.019], [-4.617, 1.529, 7.026], [-4.649, -1.553, 7.026], [-4.623, -7.677, 7.077], [-7.684, -1.553, 7.084], [-4.613, 4.599, 7.087], [-1.518, -1.547, 7.104], [-4.605, -4.625, 7.125], [-1.548, -4.588, 7.131], [-4.633, -0.003, 8.06], [-1.546, 0.02, 8.106], [-4.595, 3.032, 8.14], [-4.67, -3.074, 8.146], [-7.651, 0.004, 8.155], [-7.714, -3.122, 8.21], [-4.594, -6.155, 8.268], [-1.537, -3.055, 8.286], [-3.086, -0.239, 9.132], [-6.098, 0.015, 9.213], [-3.178, -8.924, 9.247], [-3.249, -2.615, 9.295], [-6.162, -3.002, 9.305], [-3.109, 2.884, 9.297], [-2.924, -6.481, 9.306], [-6.038, 3.167, 9.344], [-8.151, -4.179, 10.378], [-1.7, -3.652, 10.443], [-4.332, -5.305, 10.46], [-3.489, 1.173, 10.711], [-5.976, -1.442, 10.806], [-8.531, -1.634, 11.206], [-5.944, 1.026, 11.26], [-1.514, -0.789, 11.271], [-4.022, -3.198, 11.442], [-6.534, -5.759, 11.451], [-5.945, 3.463, 12.091], [-4.713, -7.539, 12.09], [-2.269, -5.261, 12.104], [-4.025, -0.8, 12.124], [-6.531, -3.359, 12.192], [-2.197, -2.679, 12.925], [-5.922, 5.909, 12.952], [-4.696, -5.113, 12.985], [-6.593, -0.822, 12.994], [-4.136, 1.65, 13.006], [-2.211, -0.2, 13.717], [-6.576, 1.627, 13.732], [-2.863, -7.038, 13.738], [-4.707, -2.644, 13.774], [-4.117, 4.087, 13.803], [-2.244, 2.251, 14.557], [-6.556, 4.086, 14.572], [-4.712, -0.214, 14.566], [-2.851, -4.522, 14.548], [-7.18, -2.676, 14.591], [-0.415, 0.4, 15.376], [-4.744, 2.262, 15.407], [-2.87, -2.044, 15.357], [-7.2, -0.188, 15.391], [-5.339, -4.496, 15.391], [-3.508, -6.34, 16.169], [-4.741, 4.739, 16.197], [-2.893, 0.429, 16.162], [-7.209, 2.28, 16.185], [-5.354, -2.027, 16.18], [-2.898, 2.903, 16.997], [-1.057, -1.414, 16.997], [-5.366, 0.433, 16.998], [-3.506, -3.863, 16.997], [-7.827, -2.027, 16.997], [-1.061, 1.059, 17.799], [-5.371, 2.908, 17.833], [-3.519, -1.407, 17.808], [-7.828, 0.446, 17.815], [-5.984, -3.865, 17.828], [-5.4, 5.384, 18.62], [-3.535, 1.059, 18.586], [-1.687, -3.226, 18.633], [-5.992, -1.401, 18.602], [-4.14, -5.697, 18.606], [-8.478, -1.382, 19.406], [-3.548, 3.557, 19.44], [-1.712, -0.756, 19.422], [-6.013, 1.087, 19.427], [-4.166, -3.208, 19.443]]}, "structure_relaxed_in_r2scan": {"lattice_angstrom": [[-6.157, 6.157, 0.0], [-3.079, -9.236, 0.0], [1.894, -4.905, 35.075]], "species": ["Ni", "Ni", "Ni", "Ni", "Ni", "Ni", "Ni", "Ni", "Ni", "Ni", "Ta", "Ta", "Ta", "Ta", "Ta", "Ni", "Ni", "Ni", "Ni", "Ni", "Ni", "Ni", "Ni", "Ni", "Ni", "Si", "Si", "Si", "Si", "Si", "Si", "Si", "Si", "C", "C", "C", "C", "C", "C", "C", "C", "Si", "Si", "Si", "Si", "Si", "Si", "Si", "Si", "C", "C", "C", "C", "C", "C", "C", "C", "Si", "Si", "Si", "Si", "Si", "Si", "Si", "Si", "C", "C", "C", "C", "C", "C", "C", "C", "Si", "Si", "Si", "Si", "Si", "Si", "Si", "Si", "C", "C", "C", "C", "C", "C", "C", "C", "Si", "Si", "Si", "Si", "Si", "Si", "Si", "Si", "C", "C", "C", "C", "C", "C", "C", "C", "Si", "Si", "Si", "Si", "Si", "Si", "Si", "Si", "C", "C", "C", "C", "C", "C", "C", "C", "Si", "Si", "Si", "Si", "Si", "Si", "Si", "Si", "C", "C", "C", "C", "C", "C", "C", "C", "Si", "Si", "Si", "Si", "Si", "Si", "Si", "Si", "C", "C", "C", "C", "C", "C", "C", "C", "Si", "Si", "Si", "Si", "Si", "Si", "Si", "Si", "C", "C", "C", "C", "C", "C", "C", "C", "Si", "Si", "Si", "Si", "Si", "Si", "Si", "Si", "Ni", "Ni", "Ni", "Ni", "Ni", "Ni", "Ni", "Ni", "Ni", "Ni", "Ta", "Ta", "Ta", "Ta", "Ta", "Ni", "Ni", "Ni", "Ni", "Ni", "Ni", "Ni", "Ni", "Ni", "Ni", "Ni", "Ni", "Ni", "Ni", "Ni", "Ta", "Ta", "Ta", "Ta", "Ta", "Ni", "Ni", "Ni", "Ni", "Ni", "Ni", "Ni", "Ni", "Ni", "Ni", "Ni", "Ni", "Ni", "Ni", "Ni", "Ta", "Ta", "Ta", "Ta", "Ta", "Ni", "Ni", "Ni", "Ni", "Ni"], "cartesian_positions_angstrom": [[-6.696, -2.632, -14.88], [-4.192, -0.141, -14.87], [-6.106, 4.154, -14.83], [-2.435, -4.452, -14.822], [-4.821, -6.879, -14.831], [-2.962, -8.805, -14.088], [-6.657, -0.122, -14.069], [-2.374, -2.042, -14.074], [-4.884, -4.431, -14.067], [-4.22, 2.348, -14.04], [-4.899, -1.946, -13.272], [-2.346, 0.525, -13.245], [-6.798, 2.294, -13.193], [-7.352, -4.493, -13.224], [-2.921, -6.313, -13.191], [-7.287, -1.997, -12.508], [-4.734, 0.573, -12.508], [-5.359, -6.228, -12.401], [-0.549, -1.381, -12.364], [-3.212, -3.982, -12.279], [-2.997, -1.375, -11.884], [-3.446, -8.14, -11.798], [-6.902, 0.24, -11.571], [-5.734, -3.717, -11.632], [-5.151, 2.911, -11.571], [-7.624, -4.482, -10.456], [-7.912, -1.564, -10.375], [-4.546, -1.559, -10.383], [-4.161, 1.376, -10.364], [-1.833, -4.461, -10.406], [-4.338, -4.69, -10.309], [-1.524, -1.478, -10.301], [-1.782, 1.557, -10.236], [-4.602, 3.102, -9.372], [-7.695, 0.032, -9.345], [-4.643, -3.081, -9.261], [-1.537, -3.029, -9.242], [-4.619, -0.06, -9.231], [-7.736, -3.052, -9.23], [-4.598, -6.147, -9.186], [-1.535, -0.008, -9.157], [-6.13, 3.079, -8.218], [-6.165, 0.015, -8.205], [-6.171, -6.125, -8.195], [-6.174, -3.068, -8.168], [-3.06, -6.163, -8.162], [-3.081, -3.058, -8.156], [-0.007, -0.001, -8.117], [-3.086, -0.029, -8.117], [-6.153, 1.548, -7.105], [-6.17, -1.524, -7.09], [-3.069, -4.613, -7.087], [-6.175, -4.606, -7.079], [-3.093, 1.556, -7.091], [-6.149, 4.599, -7.073], [-3.065, -7.687, -7.058], [-3.088, -1.552, -7.039], [-7.686, 1.548, -5.998], [-4.622, -4.618, -5.998], [-4.624, 1.544, -5.997], [-4.623, -7.686, -5.994], [-4.634, -1.537, -5.983], [-4.62, 4.617, -5.981], [-1.532, -1.55, -5.981], [-7.692, -1.534, -5.98], [-4.623, -3.08, -4.901], [-4.622, 0.004, -4.9], [-4.619, 3.077, -4.896], [-7.693, 0.008, -4.9], [-1.536, -3.082, -4.894], [-1.539, 0.003, -4.905], [-4.62, -6.153, -4.901], [-7.696, -3.076, -4.894], [-3.079, -6.157, -3.81], [-3.079, -3.079, -3.81], [-3.079, 0.0, -3.81], [-6.157, -3.079, -3.81], [-6.157, 0.0, -3.81], [-6.157, 3.079, -3.81], [0.0, 0.0, -3.81], [-6.157, -6.157, -3.81], [-3.079, -4.618, -2.721], [-3.079, -1.539, -2.721], [-3.079, 1.539, -2.721], [-6.157, -1.539, -2.721], [-6.157, 1.539, -2.721], [-6.157, 4.618, -2.721], [-3.079, -7.696, -2.721], [-6.157, -4.618, -2.721], [-7.696, -1.539, -1.633], [-1.539, -4.618, -1.633], [-1.539, -1.539, -1.633], [-4.618, -4.618, -1.633], [-4.618, -1.539, -1.633], [-4.618, 1.539, -1.633], [-7.696, -4.618, -1.633], [-1.539, 1.539, -1.633], [-7.696, 0.0, -0.544], [-1.539, -3.079, -0.544], [-1.539, 0.0, -0.544], [-4.618, -3.079, -0.544], [-4.618, 0.0, -0.544], [-4.618, 3.079, -0.544], [-7.696, -3.079, -0.544], [-4.618, -6.157, -0.544], [-6.157, -3.079, 0.544], [-6.157, 0.0, 0.544], [-6.157, 3.079, 0.544], [-3.079, -6.157, 0.544], [-3.079, -3.079, 0.544], [-3.079, 0.0, 0.544], [-6.157, -6.157, 0.544], [0.0, 0.0, 0.544], [-6.157, -1.539, 1.633], [-6.157, 1.539, 1.633], [-6.157, 4.618, 1.633], [-3.079, -4.618, 1.633], [-3.079, -1.539, 1.633], [-3.079, 1.539, 1.633], [-6.157, -4.618, 1.633], [-3.079, -7.696, 1.633], [-4.618, -4.618, 2.721], [-4.618, -1.539, 2.721], [-4.618, 1.539, 2.721], [-7.696, -1.539, 2.721], [-1.539, -4.618, 2.721], [-1.539, -1.539, 2.721], [-1.539, 1.539, 2.721], [-7.696, -4.618, 2.721], [-4.618, -3.079, 3.81], [-4.618, 0.0, 3.81], [-4.618, 3.079, 3.81], [-7.696, 0.0, 3.81], [-1.539, -3.079, 3.81], [-1.539, 0.0, 3.81], [-4.618, -6.157, 3.81], [-7.696, -3.079, 3.81], [-3.073, -6.148, 4.908], [-3.076, -3.084, 4.907], [-3.071, -0.007, 4.903], [-6.156, -3.093, 4.894], [-6.167, 0.006, 4.894], [-6.159, 3.076, 4.894], [-0.001, -0.004, 4.906], [-3.076, 3.082, 4.892], [-6.171, -1.55, 5.953], [-3.07, 1.55, 5.968], [-6.177, 1.547, 5.985], [-6.147, 4.601, 5.989], [-3.066, -1.555, 6.003], [-3.076, -7.688, 5.998], [-6.142, -4.63, 6.0], [-3.072, -4.613, 6.015], [-4.619, 1.531, 7.028], [-4.649, -1.549, 7.033], [-4.625, -7.68, 7.074], [-7.68, -1.542, 7.069], [-4.608, 4.602, 7.078], [-1.509, -1.553, 7.106], [-4.604, -4.626, 7.115], [-1.541, -4.591, 7.129], [-4.629, 0.004, 8.069], [-1.534, 0.017, 8.098], [-4.586, 3.038, 8.136], [-4.681, -3.085, 8.149], [-7.647, 0.002, 8.152], [-7.704, -3.104, 8.175], [-4.586, -6.155, 8.253], [-1.514, -3.063, 8.283], [-3.068, -0.245, 9.145], [-6.098, 0.022, 9.214], [-3.16, -8.946, 9.223], [-3.24, -2.623, 9.276], [-6.185, -3.008, 9.297], [-3.096, 2.868, 9.281], [-2.921, -6.46, 9.311], [-6.011, 3.159, 9.362], [-8.276, -4.179, 10.51], [-1.687, -3.606, 10.477], [-4.345, -5.336, 10.475], [-3.485, 1.183, 10.713], [-5.951, -1.454, 10.794], [-8.568, -1.664, 11.192], [-5.963, 1.002, 11.273], [-1.522, -0.695, 11.298], [-4.003, -3.19, 11.431], [-6.566, -5.739, 11.416], [-5.98, 3.44, 12.119], [-4.734, -7.516, 12.109], [-2.284, -5.251, 12.103], [-4.035, -0.801, 12.147], [-6.525, -3.349, 12.178], [-2.215, -2.66, 12.936], [-5.914, 5.9, 12.98], [-4.696, -5.102, 12.981], [-6.604, -0.816, 12.984], [-4.145, 1.666, 12.998], [-2.211, -0.189, 13.733], [-6.577, 1.606, 13.739], [-2.861, -7.046, 13.73], [-4.713, -2.641, 13.775], [-4.121, 4.086, 13.788], [-2.246, 2.26, 14.563], [-6.559, 4.089, 14.578], [-4.722, -0.204, 14.573], [-2.849, -4.519, 14.549], [-7.181, -2.678, 14.583], [-0.42, 0.413, 15.379], [-4.748, 2.272, 15.402], [-2.877, -2.031, 15.353], [-7.207, -0.181, 15.385], [-5.341, -4.489, 15.385], [-3.513, -6.331, 16.171], [-4.745, 4.745, 16.192], [-2.9, 0.439, 16.166], [-7.212, 2.285, 16.18], [-5.361, -2.02, 16.173], [-2.903, 2.916, 16.993], [-1.065, -1.409, 16.992], [-5.372, 0.44, 16.993], [-3.514, -3.854, 16.99], [-7.831, -2.02, 16.992], [-1.069, 1.068, 17.794], [-5.376, 2.916, 17.819], [-3.53, -1.396, 17.802], [-7.832, 0.451, 17.81], [-5.99, -3.855, 17.813], [-5.399, 5.395, 18.607], [-3.54, 1.072, 18.586], [-1.692, -3.22, 18.628], [-5.996, -1.395, 18.597], [-4.147, -5.684, 18.604], [-8.491, -1.367, 19.399], [-3.555, 3.573, 19.427], [-1.726, -0.744, 19.402], [-6.02, 1.093, 19.409], [-4.178, -3.192, 19.43]]}}, {"contact_face": "(101)", "contact_strains_percent": [2.8, -6.8], "area_angstrom2": 56.9, "formula": "C54Ni52Si60Ta16", "electron_barrier_eV": 0.47, "hole_barrier_eV": 1.75, "interface_energy_J_per_m2": 1.72, "rough_electron_barriers_at_the_semiconductors_upper_and_lower_faces_from_the_field_in_its_middle_eV": [0.38, 0.57], "k_mesh": [4, 4, 1], "largest_force_eV_per_angstrom": 0.041, "relaxation_settled": true, "thickest_mixed_layer_angstrom": 0.0, "contact_atoms": 68, "contact_atoms_over_3.6_angstrom_from_the_semiconductors": 44, "structure_from_the_learned_potential": {"lattice_angstrom": [[3.079, 6.157, 0.0], [-6.157, 6.157, 0.0], [1.159, -2.143, 35.56]], "species": ["Ni", "Ni", "Ni", "Ni", "Ta", "Ta", "Ta", "Ta", "Ni", "Ni", "Ni", "Ni", "Ni", "Ni", "Ni", "Ni", "Si", "Si", "Si", "Si", "Si", "Si", "C", "C", "C", "C", "C", "C", "Si", "Si", "Si", "Si", "Si", "Si", "C", "C", "C", "C", "C", "C", "Si", "Si", "Si", "Si", "Si", "Si", "C", "C", "C", "C", "C", "C", "Si", "Si", "Si", "Si", "Si", "Si", "C", "C", "C", "C", "C", "C", "Si", "Si", "Si", "Si", "Si", "Si", "C", "C", "C", "C", "C", "C", "Si", "Si", "Si", "Si", "Si", "Si", "C", "C", "C", "C", "C", "C", "Si", "Si", "Si", "Si", "Si", "Si", "C", "C", "C", "C", "C", "C", "Si", "Si", "Si", "Si", "Si", "Si", "C", "C", "C", "C", "C", "C", "Si", "Si", "Si", "Si", "Si", "Si", "C", "C", "C", "C", "C", "C", "Si", "Si", "Si", "Si", "Si", "Si", "Ni", "Ni", "Ni", "Ni", "Ni", "Ni", "Ni", "Ni", "Ta", "Ta", "Ta", "Ta", "Ni", "Ni", "Ni", "Ni", "Ni", "Ni", "Ni", "Ni", "Ni", "Ni", "Ni", "Ni", "Ta", "Ta", "Ta", "Ta", "Ni", "Ni", "Ni", "Ni", "Ni", "Ni", "Ni", "Ni", "Ni", "Ni", "Ni", "Ni", "Ta", "Ta", "Ta", "Ta", "Ni", "Ni", "Ni", "Ni", "Ni", "Ni", "Ni", "Ni"], "cartesian_positions_angstrom": [[-2.54, 8.639, -14.272], [0.538, 5.56, -14.272], [-5.683, 7.078, -14.22], [-2.604, 3.999, -14.22], [-1.58, 6.256, -13.35], [1.498, 3.177, -13.35], [-4.816, 4.843, -13.321], [-1.737, 1.764, -13.321], [2.175, 5.49, -12.523], [-0.903, 8.568, -12.523], [-0.426, 4.234, -12.222], [-3.504, 7.313, -12.222], [0.212, 1.538, -11.935], [-2.867, 4.616, -11.935], [0.166, 6.53, -11.493], [-2.913, 9.609, -11.493], [1.441, 4.602, -10.494], [-1.638, 7.68, -10.494], [-1.348, 1.589, -10.378], [-4.427, 4.668, -10.378], [-1.522, 4.617, -10.266], [-4.601, 7.696, -10.265], [1.52, 6.153, -9.316], [-1.559, 9.232, -9.316], [-1.544, 6.188, -9.248], [1.535, 3.11, -9.248], [-1.526, 3.065, -9.223], [-4.604, 6.144, -9.223], [3.069, 6.147, -8.187], [-0.01, 9.224, -8.188], [0.005, 6.18, -8.18], [-3.074, 9.258, -8.18], [-3.072, 6.163, -8.144], [0.007, 3.086, -8.145], [-0.002, 1.531, -7.088], [-3.081, 4.608, -7.087], [-0.0, 4.634, -7.083], [-3.08, 7.712, -7.084], [-0.002, 7.703, -7.082], [-3.081, 10.781, -7.083], [-4.619, 7.696, -5.99], [-1.539, 1.542, -5.991], [-4.619, 4.62, -5.991], [-1.54, 4.618, -5.99], [-1.541, 7.701, -5.99], [1.539, 4.622, -5.989], [-1.538, 3.08, -4.901], [-1.541, 6.16, -4.902], [-1.54, 9.238, -4.9], [-4.616, 6.158, -4.901], [1.537, 3.08, -4.902], [1.539, 6.16, -4.9], [3.079, 6.157, -3.81], [0.0, 3.079, -3.81], [0.0, 6.157, -3.81], [0.0, 9.236, -3.81], [-3.079, 6.157, -3.81], [-3.079, 9.236, -3.81], [0.0, 1.539, -2.721], [0.0, 4.618, -2.721], [0.0, 7.696, -2.721], [-3.079, 4.618, -2.721], [-3.079, 7.696, -2.721], [-3.079, 10.775, -2.721], [-1.539, 10.775, -1.633], [-4.618, 7.696, -1.633], [1.539, 4.618, -1.633], [1.539, 7.696, -1.633], [-1.539, 4.618, -1.633], [-1.539, 7.696, -1.633], [-4.618, 6.157, -0.544], [1.539, 3.079, -0.544], [1.539, 6.157, -0.544], [-1.539, 3.079, -0.544], [-1.539, 6.157, -0.544], [-1.539, 9.236, -0.544], [0.0, 9.236, 0.544], [-3.079, 6.157, 0.544], [-3.079, 9.236, 0.544], [3.079, 6.157, 0.544], [0.0, 3.079, 0.544], [0.0, 6.157, 0.544], [-3.079, 4.618, 1.633], [-3.079, 7.696, 1.633], [-3.079, 10.775, 1.633], [0.0, 1.539, 1.633], [0.0, 4.618, 1.633], [0.0, 7.696, 1.633], [1.539, 7.696, 2.721], [-1.539, 4.618, 2.721], [-1.539, 7.696, 2.721], [-1.539, 10.775, 2.721], [-4.618, 7.696, 2.721], [1.539, 4.618, 2.721], [-1.539, 3.079, 3.81], [-1.539, 6.157, 3.81], [-1.539, 9.236, 3.81], [-4.618, 6.157, 3.81], [1.539, 3.079, 3.81], [1.539, 6.157, 3.81], [3.08, 6.152, 4.896], [0.001, 3.082, 4.895], [-0.001, 6.152, 4.901], [0.002, 9.231, 4.896], [-3.078, 6.161, 4.895], [-3.08, 9.231, 4.9], [-3.063, 4.622, 5.976], [0.016, 1.543, 5.976], [-3.088, 10.765, 5.998], [-0.01, 7.687, 5.998], [-3.084, 7.694, 6.006], [-0.005, 4.615, 6.006], [-4.596, 4.606, 7.041], [-1.517, 1.527, 7.041], [-1.545, 4.63, 7.093], [-4.623, 7.709, 7.093], [-1.55, 7.688, 7.103], [1.529, 4.609, 7.103], [-4.612, 6.138, 8.124], [-1.534, 3.059, 8.124], [1.555, 6.166, 8.143], [-1.524, 9.244, 8.143], [-1.559, 6.158, 8.255], [1.52, 3.08, 8.255], [-3.045, 12.078, 9.205], [0.034, 9.0, 9.205], [-2.974, 9.557, 9.301], [0.105, 6.478, 9.301], [-3.167, 6.239, 9.313], [-0.089, 3.161, 9.313], [-1.281, 5.067, 10.234], [-4.36, 8.145, 10.234], [-0.845, 1.169, 10.618], [-3.923, 4.248, 10.618], [-3.191, 10.946, 11.221], [-0.112, 7.868, 11.221], [-0.016, 3.265, 11.505], [-3.094, 6.344, 11.505], [0.735, 5.586, 12.05], [-2.344, 8.665, 12.05], [-5.315, 7.048, 12.278], [-2.237, 3.97, 12.278], [-1.387, 1.682, 13.059], [-4.466, 4.76, 13.059], [-4.398, 9.459, 13.062], [-1.319, 6.38, 13.062], [-0.484, 8.612, 13.798], [-0.389, 4.095, 13.882], [2.595, 5.534, 13.798], [-3.467, 7.174, 13.882], [0.507, 6.364, 14.683], [0.49, 1.765, 14.692], [-2.572, 9.442, 14.683], [-2.588, 4.844, 14.692], [1.423, 4.069, 15.552], [-4.776, 5.62, 15.504], [-1.656, 7.147, 15.552], [-1.698, 2.542, 15.504], [2.308, 6.402, 16.362], [-3.845, 7.925, 16.364], [-0.77, 9.481, 16.362], [-0.767, 4.847, 16.364], [0.168, 7.192, 17.202], [0.149, 2.556, 17.181], [-2.911, 10.27, 17.202], [-2.93, 5.634, 17.181], [1.08, 4.896, 18.023], [-5.07, 6.429, 18.018], [-1.998, 7.975, 18.023], [-1.991, 3.35, 18.018], [-4.182, 8.754, 18.848], [-1.07, 10.282, 18.862], [-1.103, 5.676, 18.848], [2.008, 7.203, 18.862], [-3.247, 11.082, 19.698], [-3.28, 6.45, 19.699], [-0.168, 8.004, 19.698], [-0.202, 3.371, 19.699], [0.745, 5.67, 20.498], [-5.405, 7.279, 20.592], [-2.333, 8.748, 20.498], [-2.326, 4.2, 20.592]]}, "structure_relaxed_in_r2scan": {"lattice_angstrom": [[3.079, 6.157, 0.0], [-6.157, 6.157, 0.0], [1.258, -2.16, 35.6]], "species": ["Ni", "Ni", "Ni", "Ni", "Ta", "Ta", "Ta", "Ta", "Ni", "Ni", "Ni", "Ni", "Ni", "Ni", "Ni", "Ni", "Si", "Si", "Si", "Si", "Si", "Si", "C", "C", "C", "C", "C", "C", "Si", "Si", "Si", "Si", "Si", "Si", "C", "C", "C", "C", "C", "C", "Si", "Si", "Si", "Si", "Si", "Si", "C", "C", "C", "C", "C", "C", "Si", "Si", "Si", "Si", "Si", "Si", "C", "C", "C", "C", "C", "C", "Si", "Si", "Si", "Si", "Si", "Si", "C", "C", "C", "C", "C", "C", "Si", "Si", "Si", "Si", "Si", "Si", "C", "C", "C", "C", "C", "C", "Si", "Si", "Si", "Si", "Si", "Si", "C", "C", "C", "C", "C", "C", "Si", "Si", "Si", "Si", "Si", "Si", "C", "C", "C", "C", "C", "C", "Si", "Si", "Si", "Si", "Si", "Si", "C", "C", "C", "C", "C", "C", "Si", "Si", "Si", "Si", "Si", "Si", "Ni", "Ni", "Ni", "Ni", "Ni", "Ni", "Ni", "Ni", "Ta", "Ta", "Ta", "Ta", "Ni", "Ni", "Ni", "Ni", "Ni", "Ni", "Ni", "Ni", "Ni", "Ni", "Ni", "Ni", "Ta", "Ta", "Ta", "Ta", "Ni", "Ni", "Ni", "Ni", "Ni", "Ni", "Ni", "Ni", "Ni", "Ni", "Ni", "Ni", "Ta", "Ta", "Ta", "Ta", "Ni", "Ni", "Ni", "Ni", "Ni", "Ni", "Ni", "Ni"], "cartesian_positions_angstrom": [[-2.581, 8.721, -14.291], [0.498, 5.643, -14.291], [-5.805, 7.139, -14.272], [-2.727, 4.06, -14.272], [-1.634, 6.218, -13.37], [1.444, 3.139, -13.37], [-4.878, 4.975, -13.328], [-1.799, 1.896, -13.328], [2.067, 5.476, -12.546], [-1.011, 8.555, -12.546], [-0.41, 4.284, -12.217], [-3.489, 7.363, -12.217], [0.205, 1.436, -11.955], [-2.874, 4.514, -11.955], [0.164, 6.614, -11.582], [-2.914, 9.693, -11.583], [1.479, 4.609, -10.474], [-1.599, 7.688, -10.474], [-1.34, 1.561, -10.364], [-4.418, 4.64, -10.364], [-1.539, 4.62, -10.275], [-4.618, 7.699, -10.275], [1.539, 6.139, -9.284], [-1.539, 9.217, -9.284], [-1.54, 6.184, -9.243], [1.538, 3.106, -9.243], [-1.523, 3.059, -9.225], [-4.601, 6.138, -9.225], [3.084, 6.133, -8.172], [0.005, 9.212, -8.172], [0.009, 6.173, -8.175], [-3.069, 9.251, -8.175], [-3.07, 6.159, -8.144], [0.008, 3.081, -8.144], [0.004, 1.527, -7.08], [-3.074, 4.605, -7.08], [0.0, 4.628, -7.078], [-3.079, 7.706, -7.078], [0.006, 7.692, -7.07], [-3.073, 10.771, -7.07], [-4.616, 7.694, -5.988], [-1.534, 1.537, -5.987], [-4.613, 4.616, -5.987], [-1.537, 4.615, -5.988], [-1.538, 7.697, -5.989], [1.54, 4.618, -5.988], [-1.536, 3.077, -4.898], [-1.541, 6.157, -4.899], [-1.538, 9.234, -4.897], [-4.615, 6.155, -4.898], [1.538, 3.078, -4.899], [1.54, 6.156, -4.897], [3.079, 6.157, -3.81], [0.0, 3.079, -3.81], [0.0, 6.157, -3.81], [0.0, 9.236, -3.81], [-3.079, 6.157, -3.81], [-3.079, 9.236, -3.81], [0.0, 1.539, -2.721], [0.0, 4.618, -2.721], [0.0, 7.696, -2.721], [-3.079, 4.618, -2.721], [-3.079, 7.696, -2.721], [-3.079, 10.775, -2.721], [-1.539, 10.775, -1.633], [-4.618, 7.696, -1.633], [1.539, 4.618, -1.633], [1.539, 7.696, -1.633], [-1.539, 4.618, -1.633], [-1.539, 7.696, -1.633], [-4.618, 6.157, -0.544], [1.539, 3.079, -0.544], [1.539, 6.157, -0.544], [-1.539, 3.079, -0.544], [-1.539, 6.157, -0.544], [-1.539, 9.236, -0.544], [0.0, 9.236, 0.544], [-3.079, 6.157, 0.544], [-3.079, 9.236, 0.544], [3.079, 6.157, 0.544], [0.0, 3.079, 0.544], [0.0, 6.157, 0.544], [-3.079, 4.618, 1.633], [-3.079, 7.696, 1.633], [-3.079, 10.775, 1.633], [0.0, 1.539, 1.633], [0.0, 4.618, 1.633], [0.0, 7.696, 1.633], [1.539, 7.696, 2.721], [-1.539, 4.618, 2.721], [-1.539, 7.696, 2.721], [-1.539, 10.775, 2.721], [-4.618, 7.696, 2.721], [1.539, 4.618, 2.721], [-1.539, 3.079, 3.81], [-1.539, 6.157, 3.81], [-1.539, 9.236, 3.81], [-4.618, 6.157, 3.81], [1.539, 3.079, 3.81], [1.539, 6.157, 3.81], [3.078, 6.151, 4.896], [-0.002, 3.08, 4.894], [-0.003, 6.153, 4.9], [-0.0, 9.229, 4.896], [-3.08, 6.159, 4.895], [-3.081, 9.231, 4.9], [-3.067, 4.62, 5.97], [0.012, 1.542, 5.97], [-3.097, 10.764, 5.99], [-0.018, 7.686, 5.99], [-3.088, 7.691, 6.0], [-0.009, 4.613, 6.0], [-4.606, 4.604, 7.026], [-1.528, 1.526, 7.026], [-1.549, 4.631, 7.089], [-4.628, 7.71, 7.089], [-1.559, 7.687, 7.099], [1.519, 4.609, 7.099], [-4.629, 6.128, 8.107], [-1.551, 3.05, 8.107], [1.542, 6.167, 8.122], [-1.536, 9.246, 8.122], [-1.557, 6.162, 8.256], [1.521, 3.084, 8.256], [-3.063, 12.17, 9.206], [0.015, 9.092, 9.206], [-2.957, 9.53, 9.321], [0.121, 6.452, 9.321], [-3.187, 6.226, 9.31], [-0.108, 3.147, 9.31], [-1.28, 5.069, 10.243], [-4.358, 8.148, 10.243], [-0.786, 1.208, 10.656], [-3.865, 4.286, 10.655], [-3.17, 10.975, 11.172], [-0.091, 7.896, 11.172], [0.022, 3.305, 11.507], [-3.056, 6.384, 11.507], [0.784, 5.619, 12.074], [-2.295, 8.698, 12.074], [-5.273, 7.073, 12.314], [-2.194, 3.994, 12.314], [-1.354, 1.699, 13.068], [-4.432, 4.777, 13.068], [-4.362, 9.468, 13.073], [-1.284, 6.389, 13.073], [-0.451, 8.611, 13.81], [-0.346, 4.128, 13.915], [2.627, 5.532, 13.81], [-3.425, 7.207, 13.915], [0.543, 6.386, 14.712], [0.522, 1.778, 14.72], [-2.536, 9.465, 14.712], [-2.556, 4.857, 14.72], [1.455, 4.082, 15.576], [-4.746, 5.649, 15.512], [-1.623, 7.161, 15.576], [-1.667, 2.571, 15.512], [2.341, 6.422, 16.382], [-3.812, 7.948, 16.387], [-0.738, 9.501, 16.382], [-0.733, 4.87, 16.387], [0.2, 7.222, 17.223], [0.172, 2.571, 17.195], [-2.879, 10.3, 17.223], [-2.906, 5.65, 17.195], [1.1, 4.914, 18.041], [-5.042, 6.454, 18.032], [-1.978, 7.993, 18.041], [-1.963, 3.375, 18.032], [-4.155, 8.794, 18.871], [-1.04, 10.292, 18.889], [-1.077, 5.716, 18.871], [2.038, 7.214, 18.889], [-3.222, 11.125, 19.698], [-3.267, 6.481, 19.712], [-0.143, 8.047, 19.698], [-0.188, 3.403, 19.712], [0.769, 5.676, 20.531], [-5.374, 7.365, 20.646], [-2.309, 8.754, 20.531], [-2.296, 4.286, 20.646]]}}], "notes_on_the_results": {"notes": ["the chemical potentials given are in the middle of the range that the two crystals allow; the search could add or remove atoms at those, as if from a reservoir, and the interface energy includes what that gained; had the two crystals been their only source, with pure elements left over, the same cells would give about 2.3 J/m², or less if those elements reacted in turn"]}, "run_times": ["structure search with the learned potential PET-MAD, 4 runs (151 to 237 atoms): 1,246 to 1,945 s each on 16 vCPUs (AMD EPYC).", "r²SCAN relaxation in our DFT code, 3 runs (182 to 237 atoms): 171 to 228 s each on 16 vCPUs (AMD EPYC).", "r²SCAN single point in our DFT code (237 atoms): 2,964 s on 16 vCPUs (Intel Xeon).", "r²SCAN single point in our DFT code, 2 runs (182 to 237 atoms): 196 to 442 s each on 16 vCPUs (AMD EPYC)."]}